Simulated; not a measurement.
{"title": "HF breaking the last Si–N back bond of (*N)SiF₃, with NH₃ as the proton's relay, on amorphous Si₃N₄ with 4.3 F and 4.3 NH per nm² (after 2 HF), at site 1", "sort": "cleavage of the last back bond", "process": "chemical etching, by neutral molecules or atoms in a vacuum, with no ions, light or solvent", "equation": "(*N)SiF₃ + HF(g) + NH₃(g) → *NH + NH₃(g) + SiF₄(g)", "notation": "A star marks an atom that is bound to the rest of the solid, a dot a dangling bond, and (g) one molecule or atom in the gas.", "surface": "amorphous Si₃N₄ with 4.3 F and 4.3 NH per nm². The surface had already been through (*N)₃SiF + HF(g) → (*N)₂SiF₂ + *NH. Then came (*N)₂SiF₂ + HF(g) → (*N)SiF₃ + *NH. Each earlier step gave the lowest such product that a search found, whatever its barrier. The values are those of this slab's site 1 alone, and a glass's other sites can differ widely, even with the same formula.", "molecules": ["HF, hydrogen fluoride", "NH₃, ammonia"], "series": [{"series": "A molecule breaks one of a surface atom's bonds (the etchant: HF; the surface: amorphous Si₃N₄ with 4.3 F and 4.3 NH per nm²; the site: 1; the bond: to *N (a back bond); the atom's end groups: F₃; the atom's bonds to the solid: 1; the earlier steps: 2 × HF)", "what_changes": "the proton's relay", "here": "NH₃"}, {"series": "A molecule breaks one of a surface atom's bonds (the etchant: HF; the proton's relay: NH₃; the atom's end groups: F₃; the atom's bonds to the solid: 1; the earlier steps: 2 × HF; the kind of bond: one to the solid)", "what_changes": "the surface and its site", "here": "amorphous Si₃N₄ with 4.3 F and 4.3 NH per nm²; site 1; (*N)SiF₃; bond to *N (a back bond)"}, {"series": "A molecule breaks one of a surface atom's bonds (the etchant: HF; the proton's relay: NH₃; the surface: amorphous Si₃N₄ with 4.3 F and 4.3 NH per nm²; the site: 1; the atom's end groups at first: F; the kind of bond: one to the solid; the earlier steps' gas: HF)", "what_changes": "the number of earlier steps on that atom", "here": "2, (*N)SiF₃, bond to *N (a back bond)"}], "method": {"slab": "The slab was cut from a glass that learned NEP potentials quenched from the melt, and that r²SCAN+rVV10 relaxed to zero stress. Its lower part is held, and the cut bonds there are capped with H. The learned PET-MAD-S 1.6 annealed both the glass and the slab's top, and r²SCAN+rVV10 then chose among several forms. For this record DFT relaxed all but the 39 held atoms of the slab's 99 (Si₃₁N₄₁H₂₀F₇), in a periodic cell of 10.73 by 10.87 Å at 87° (1.16 nm²) that is 25 Å high. The cell's sides and the held atoms' places were set beforehand, with our DFT code, another plane-wave PAW code.", "dft": "Plane-wave PAW DFT in VASP 6.6.1, with a cutoff of 500 eV, the Γ point alone, Gaussian smearing of 0.01 eV and a dipole correction. Each gas is one molecule in a box, at the same cutoff. The PAW datasets are VASP's F_GW_new, H_GW, N_GW_new and Si, whose projectors are applied in real space on slabs. Structures were converged on r²SCAN+rVV10's own forces, to 0.03 eV/Å unless a doubt says otherwise, by our optimiser, in which a learned potential only chooses the next point. Each energy is then a single point from a fresh start, with its total moment held at a whole number. Where a closed shell on a slab had orbitals that polarise easily, or a narrow gap, a start with opposed moments was tried too, and a triplet if that won, if the gap was narrow or, in r²SCAN+rVV10, if one atom had filled and empty levels close together. A molecule with a small gap was tried at other total moments. Other methods began from r²SCAN+rVV10's moments, and on a slab kept an open shell's total. The lowest state is given, and that search can miss a lower one. The values in HSE06-D3(BJ), rev-vdW-DF2 and RPBE are such single points on r²SCAN+rVV10's structures, and not those methods' own minima or saddles. RPBE has no dispersion term, so can put a state that dispersion binds, as it does a large adsorbed molecule, far too high. Short launches in RPBE start each run, seed its spins, and print the charges of r²SCAN+rVV10's orbitals, which they then hold still. Their energies and forces, of which VASP can warn, aren't used. HSE06's exact exchange is on VASP's coarser grid (PRECFOCK = Fast), which by an estimate puts about 1% of such cases off by 0.02 to 0.05 eV, or over 10% of a small value.", "search": "Paths were searched with the potential PET-MAD (PET-MAD-S 1.6, learned from r²SCAN without spin), with D3(BJ) added. From 1 choice of reacting atoms it relaxed 152 poses with the bonds half made, tried to climb from 2 of them to saddles, and drove the bonds from 42 other starts, and found 4 paths, repeats included. 3 of the lowest paths were then tried in DFT. The record gives one that runs downhill from the gas if there is one, and otherwise the lowest, preferring those without side reactions. Each saddle has a negative curvature in DFT, and was followed down on both sides. A lower path, or another reaction altogether, may exist. Any barrier between the gas and the path's start wasn't searched for in DFT. Beside those counts, a second search from 22 new starts, with another learned potential, offered DFT two further paths. The lowest product was also sought by a second search, from new starts. Adsorbed forms were then sought again, by 234 relaxations on PET-MAD, this time also keeping those in which a proton passes to a base. DFT relaxed none of the new forms.", "zero_point_terms": "They are harmonic, from the vibrations of 13 atoms at and around the reacting bonds, with all the others held. DFT's are from central differences of 0.03 Å, which soften the turning of an X–H, so that a free H₂'s or HF's reads up to about 200i cm⁻¹. "}, "known_errors": ["Where 17 saddles from the same search were set against experiments, mostly for small molecules on silicon and metals, r²SCAN+rVV10's energy from the gas was off by 0.38 eV on average (70% of their mean size), and too low in 16. Against seven measured activation energies of eliminations from silanes, halodisilanes and germanes in the gas, r²SCAN+rVV10 with zero-point terms was off by 0.18 eV on average (8%), and missed our mark on the changes between like reactions (0.28 eV off, or about 100% of their mean size). On those molecules ωB97M-V (7%) and CCSD(T) (5%) met our marks. The highest step of one atom's removal didn't predict the measured activation energies of eight whole etches of Si and SiO₂, and missed our mark. Three of those, all by halogens or their atoms, had a stage for which no path to a stable product was found, and the other five were off by 0.8 eV on average (about 80%). These checks, and any counts of repeated searches, are from calculations in our DFT code, another code. The quickest 26 of 28 steps that were searched afresh in both codes had the same sort of outcome, though in one a search found only a part of the path. Their r²SCAN+rVV10 barriers and other energies differed by a mean 0.018 eV (under 2%), and by at most 0.05 eV but for two reaction energies (0.13 and 0.28 eV), whose searches probably found different products. The other 2 weren't compared.", "In a random 44 steps with a whole barrier, a harder search from another seed moved that by a mean 0.04 eV (3%), and lowered no highest saddle by over 0.05 eV, but in two it found only a barrier 0.3 or 0.5 eV (5 or 48%) higher. Of eight with a partial or stray path, it lowered one by 1.05 eV (75% of those barriers' mean). Of 11 with no barrier, it gave a saddle in one. ", "Energies are electronic ones, extrapolated to no smearing, with no zero-point, thermal or entropy terms and no spin–orbit coupling. They hold for this slab and coverage, and the slab's size wasn't varied for this case.", "A lower adsorbed form may still lie nearby. ", "A surface that earlier steps prepared may not be in its lowest form. "], "doubts": ["This is one patch of 1.2 nm² of one glass, whose sites differ from each other and from other patches'. Its top has tetrahedra that share an edge, which may be unusually reactive."], "reacting_bonds": {"mechanism_searched": "The reacting Si atom gains F, and the N atom from which it parts gains H. The proton goes by way of NH₃, which takes it and gives up one of its own.", "site_and_mechanism": "by a relay", "bonds_to_form": ["Si71–F100", "N102–H101", "N70–H103"], "bonds_to_break": ["F100–H101", "N102–H103", "Si71–N70"]}, "outcome": "Three saddles were found on the path. The step's largest rise is from the path's start to the products apart.", "values": [{"quantity": "barrier", "definition": "The energy of saddle 2 less that of the path's start. It's the path's largest rise from a minimum to a later saddle.", "eV": {"r²SCAN+rVV10": 0.57, "HSE06-D3(BJ)": 0.64, "rev-vdW-DF2": 0.63, "RPBE": 0.89}, "agreement": "The slab's 3 methods with dispersion span 0.07 eV, or 12% of r²SCAN+rVV10's value.", "zero_point_term_to_add_eV": {"r²SCAN+rVV10": -0.01}}, {"quantity": "saddle's energy from the gas", "definition": "The energy of saddle 2 less that of the reactants apart. It's negative where the saddle lies below the gas's level.", "eV": {"r²SCAN+rVV10": -0.81, "HSE06-D3(BJ)": -0.6, "rev-vdW-DF2": -0.69, "RPBE": 0.29}, "agreement": "The slab's 3 methods with dispersion agree on the sign, and span 0.21 eV, or 26% of r²SCAN+rVV10's value. RPBE, without dispersion, has the opposite sign to r²SCAN+rVV10.", "zero_point_term_to_add_eV": {"r²SCAN+rVV10": 0.12}}, {"quantity": "reverse barrier", "definition": "The energy of saddle 2 less that of the path's end. It's the largest such rise on the way back from the path's end.", "eV": {"r²SCAN+rVV10": 0.33, "HSE06-D3(BJ)": 0.4, "rev-vdW-DF2": 0.35, "RPBE": 1.05}, "agreement": "The slab's 3 methods with dispersion span 0.07 eV, or 21% of r²SCAN+rVV10's value.", "zero_point_term_to_add_eV": {"r²SCAN+rVV10": -0.04}}, {"quantity": "largest rise", "definition": "Each method's own largest rise from one state to a later one, between the reactants and the products, among the states that it calculated. In r²SCAN+rVV10 it's from the path's start to the products apart.", "eV": {"r²SCAN+rVV10": 0.93, "HSE06-D3(BJ)": 0.94, "rev-vdW-DF2": 0.87, "RPBE": 0.89}, "agreement": "The slab's 3 methods with dispersion span 0.07 eV, or 8% of r²SCAN+rVV10's value.", "zero_point_term_to_add_eV": {"r²SCAN+rVV10": -0.06}}, {"quantity": "adsorption energy", "definition": "The energy of the path's start less that of the reactants apart. It's negative where the gas binds, before it reacts. Only places near the reacting sites were searched.", "eV": {"r²SCAN+rVV10": -1.39, "HSE06-D3(BJ)": -1.24, "rev-vdW-DF2": -1.31, "RPBE": -0.6}, "agreement": "The slab's 3 methods with dispersion agree on the sign, and span 0.15 eV, or 11% of r²SCAN+rVV10's value. RPBE, without dispersion, has the same sign as r²SCAN+rVV10.", "zero_point_term_to_add_eV": {"r²SCAN+rVV10": 0.14}}, {"quantity": "reaction energy", "definition": "The energy of the products apart less that of the reactants apart. It's negative where the step releases energy. The surface after was relaxed from this path's end, and may not be in its lowest form.", "eV": {"r²SCAN+rVV10": -0.46, "HSE06-D3(BJ)": -0.3, "rev-vdW-DF2": -0.45, "RPBE": -0.82}, "agreement": "The slab's 3 methods with dispersion agree on the sign, and span 0.16 eV, or 35% of r²SCAN+rVV10's value. RPBE, without dispersion, has the same sign as r²SCAN+rVV10.", "zero_point_term_to_add_eV": {"r²SCAN+rVV10": 0.07}}, {"quantity": "reaction energy before anything leaves", "definition": "The energy of the path's end less that of the reactants apart.", "eV": {"r²SCAN+rVV10": -1.14, "HSE06-D3(BJ)": -1.0, "rev-vdW-DF2": -1.03, "RPBE": -0.77}, "agreement": "The slab's 3 methods with dispersion agree on the sign, and span 0.14 eV, or 12% of r²SCAN+rVV10's value. RPBE, without dispersion, has the same sign as r²SCAN+rVV10.", "zero_point_term_to_add_eV": {"r²SCAN+rVV10": 0.16}}, {"quantity": "desorption energy of what leaves", "definition": "The energy of the products apart less that of the path's end. It includes the surface's relaxation afterwards, and no barrier to it was searched for.", "eV": {"r²SCAN+rVV10": 0.68, "HSE06-D3(BJ)": 0.69, "rev-vdW-DF2": 0.59, "RPBE": -0.05}, "agreement": "The slab's 3 methods with dispersion agree on the sign, and span 0.10 eV, or 15% of r²SCAN+rVV10's value. RPBE, without dispersion, has the opposite sign to r²SCAN+rVV10.", "zero_point_term_to_add_eV": {"r²SCAN+rVV10": -0.09}}], "rate_constants": {"about": "log₁₀ of rates in s⁻¹ over one saddle at one site, by harmonic transition-state theory. Each takes its method's energies, and r²SCAN+rVV10's quantum vibrations of the atoms that the zero-point terms cover, with those under 50 cm⁻¹ raised to that. The spread is that of the methods with dispersion. It isn't the whole error, since tunnelling, other paths, anharmonic motion and the other atoms' entropy are left out. None is given where a barrier is too low for the theory, or from a molecule that the method binds by under 3kT. They haven't been checked against measurements, and aren't rates of growth or etching.", "tables": [{"of": "From the path's start over saddle 2. The molecule can desorb instead, so this doesn't rank gases by how readily they react. The products lie above this saddle, so the whole step can be far slower.", "rates": [{"celsius": 25, "log10_per_second": {"r²SCAN+rVV10": 1.8, "HSE06-D3(BJ)": 0.7, "rev-vdW-DF2": 0.9, "RPBE": -3.5}, "spread_in_decades": 1.1}, {"celsius": 250, "log10_per_second": {"r²SCAN+rVV10": 5.7, "HSE06-D3(BJ)": 5.1, "rev-vdW-DF2": 5.2, "RPBE": 2.7}, "spread_in_decades": 0.6}, {"celsius": 600, "log10_per_second": {"r²SCAN+rVV10": 7.8, "HSE06-D3(BJ)": 7.4, "rev-vdW-DF2": 7.5, "RPBE": 6.0}, "spread_in_decades": 0.4}]}, {"of": "Backwards from the path's end over saddle 2. The molecule can desorb instead, so this doesn't rank gases by how readily they react.", "rates": [{"celsius": 25, "log10_per_second": {"r²SCAN+rVV10": 5.7, "HSE06-D3(BJ)": 4.5, "rev-vdW-DF2": 5.4, "RPBE": null}, "spread_in_decades": 1.2}, {"celsius": 250, "log10_per_second": {"r²SCAN+rVV10": 7.5, "HSE06-D3(BJ)": 6.8, "rev-vdW-DF2": 7.3, "RPBE": null}, "spread_in_decades": 0.7}, {"celsius": 600, "log10_per_second": {"r²SCAN+rVV10": 8.4, "HSE06-D3(BJ)": 8.0, "rev-vdW-DF2": 8.3, "RPBE": null}, "spread_in_decades": 0.4}]}]}, "notes": ["Where two minima follow each other on the path, the saddle between them wasn't located. They can differ in conformation or in bonding.", "A separate search over sites and conformers found no product of this equation alone that lies more than 0.05 eV below this path's."], "states": {"about": "All of these are r²SCAN+rVV10's, unless a key names another method. An atom's number is its place in the cell, and a bonded neighbour is any atom within about 1.3 times the sum of the covalent radii, which at a saddle can be a mere contact. Energies count from the surface before the step, with any arriving gas far away. An imaginary wavenumber is from DFT's curvature along a direction that the optimiser's model gave, so its size is roughly a lower limit. Stiff vibrations are the harmonic ones above 1300 cm⁻¹, of the atoms around the reacting bonds alone. A slab's gap and edges are those of the whole thin slab at its k-points, surface states and underside included, so they aren't the material's own. Where a molecule has no bound empty level, its LUMO is a state of its box. The dipole is the whole cell's, and is positive where its positive end is on top. Bader's charges are from VASP's smooth valence density, in basins that critic2 found, and in tests lay up to 0.23 e from those of our DFT code (about 6% of Si's, and 10% of H's). ", "in_order": [{"state": "the surface before the step", "is": "a minimum", "lengths_Å": {"Si71–N70": 1.67}, "bonded_neighbours_Å": {"N70": "Si71 1.67, Si69 1.72, Si60 1.77", "Si71": "F95 1.57, F98 1.58, F96 1.58, N70 1.67"}, "bader_charges_e": {"N70": -2.32, "Si71": 3.25}, "gap_eV": {"r²SCAN+rVV10": 4.21, "HSE06-D3(BJ)": 5.08}, "band_edges_from_the_vacuum_eV": {"r²SCAN+rVV10": {"highest_filled": -6.19, "lowest_empty": -1.97}, "HSE06-D3(BJ)": {"highest_filled": -6.86, "lowest_empty": -1.79}}, "dipole_e_Å": -0.58}, {"state": "the first arriving gas", "is": "a molecule of HF", "lengths_Å": {"F100–H101": 0.92}, "stiff_vibrations_per_cm": [4055], "bonded_neighbours_Å": {"F100": "H101 0.92", "H101": "F100 0.92"}, "bader_charges_e": {"F100": -0.77, "H101": 0.77}, "homo_lumo_gap_eV": {"r²SCAN+rVV10": 9.72, "HSE06-D3(BJ)": 10.73}}, {"state": "the second arriving gas", "is": "a molecule of NH₃", "lengths_Å": {"N102–H103": 1.01}, "stiff_vibrations_per_cm": [1663, 1665, 3449, 3570, 3574], "bonded_neighbours_Å": {"N102": "H104 1.01, H103 1.01, H105 1.01", "H103": "N102 1.01"}, "bader_charges_e": {"N102": -1.23, "H103": 0.41}, "homo_lumo_gap_eV": {"r²SCAN+rVV10": 6.21, "HSE06-D3(BJ)": 6.75}}, {"state": "the path's start", "is": "a minimum", "energy_eV": -1.39, "lengths_Å": {"Si71–F100": 2.76, "N102–H101": 1.42, "N70–H103": 5.25, "F100–H101": 1.04, "N102–H103": 1.02, "Si71–N70": 1.68}, "stiff_vibrations_per_cm": [1638, 1658, 1957, 3422, 3534, 3555], "bonded_neighbours_Å": {"N70": "Si71 1.68, Si69 1.72, Si60 1.76", "Si71": "F95 1.56, F98 1.58, F96 1.59, N70 1.68", "F100": "H101 1.04", "H101": "F100 1.04", "N102": "H105 1.02, H104 1.02, H103 1.02", "H103": "N102 1.02"}, "bader_charges_e": {"N70": -2.31, "Si71": 3.25, "F100": -0.82, "H101": 0.7, "N102": -1.26, "H103": 0.47, "sum over the atoms from the gas": 0.01}, "gap_eV": {"r²SCAN+rVV10": 4.21, "HSE06-D3(BJ)": 5.11}, "dipole_e_Å": -0.53}, {"state": "saddle 1", "is": "a saddle", "energy_eV": -1.31, "lengths_Å": {"Si71–F100": 2.22, "N102–H101": 1.15, "N70–H103": 4.91, "F100–H101": 1.29, "N102–H103": 1.02, "Si71–N70": 1.7}, "angles_deg": {"H101–F100–Si71": 165, "N70–Si71–F100": 80, "F100–H101–N102": 176, "H103–N102–H101": 109, "N102–H103–N70": 68, "Si71–N70–H103": 87}, "stiff_vibrations_per_cm": [1495, 1514, 1647, 1697, 1706, 3355, 3459, 3531], "bonded_neighbours_Å": {"N70": "Si71 1.70, Si69 1.72, Si60 1.75", "Si71": "F95 1.57, F98 1.59, F96 1.62, F100 2.22, N70 1.70", "F100": "Si71 2.22", "H101": "N102 1.15", "N102": "H105 1.02, H104 1.02, H103 1.02, H101 1.15", "H103": "N102 1.02"}, "bader_charges_e": {"N70": -2.3, "Si71": 3.25, "F100": -0.82, "H101": 0.64, "N102": -1.29, "H103": 0.53}, "gap_eV": {"r²SCAN+rVV10": 4.21, "HSE06-D3(BJ)": 5.1}, "dipole_e_Å": -0.51}, {"state": "intermediate 1", "is": "a minimum", "energy_eV": -1.39, "lengths_Å": {"Si71–F100": 1.84, "N102–H101": 1.07, "N70–H103": 4.72, "F100–H101": 1.52, "N102–H103": 1.03, "Si71–N70": 1.74}}, {"state": "intermediate 2", "is": "a minimum", "energy_eV": -1.23, "lengths_Å": {"Si71–F100": 1.65, "N102–H101": 1.04, "N70–H103": 2.71, "F100–H101": 1.74, "N102–H103": 1.07, "Si71–N70": 1.74}}, {"state": "saddle 2", "is": "a saddle", "energy_eV": -0.81, "lengths_Å": {"Si71–F100": 1.61, "N102–H101": 1.02, "N70–H103": 1.3, "F100–H101": 2.21, "N102–H103": 1.34, "Si71–N70": 1.83}, "angles_deg": {"H101–F100–Si71": 101, "N70–Si71–F100": 111, "F100–H101–N102": 125, "H103–N102–H101": 104, "N102–H103–N70": 169, "Si71–N70–H103": 93}, "imaginary_wavenumber_per_cm": 907, "stiff_vibrations_per_cm": [1543, 1561, 1660, 1673, 3419, 3529, 3555], "bonded_neighbours_Å": {"N70": "H103 1.30, Si69 1.74, Si60 1.81, Si71 1.83", "Si71": "F100 1.61, F96 1.62, F95 1.67, F98 1.67, N70 1.83", "F100": "Si71 1.61", "H101": "N102 1.02", "N102": "H104 1.02, H105 1.02, H101 1.02, H103 1.34", "H103": "N70 1.30, N102 1.34"}, "bader_charges_e": {"N70": -2.17, "Si71": 3.27, "F100": -0.84, "H101": 0.52, "N102": -1.28, "H103": 0.51}, "gap_eV": {"r²SCAN+rVV10": 4.2, "HSE06-D3(BJ)": 5.06}, "dipole_e_Å": -0.54}, {"state": "intermediate 3", "is": "a minimum", "energy_eV": -0.92, "lengths_Å": {"Si71–F100": 1.6, "N102–H101": 1.02, "N70–H103": 1.07, "F100–H101": 2.35, "N102–H103": 1.8, "Si71–N70": 1.88}}, {"state": "saddle 3", "is": "a saddle", "energy_eV": -0.88, "lengths_Å": {"Si71–F100": 1.59, "N102–H101": 1.02, "N70–H103": 1.05, "F100–H101": 2.21, "N102–H103": 1.93, "Si71–N70": 2.01}, "angles_deg": {"H101–F100–Si71": 122, "N70–Si71–F100": 94, "F100–H101–N102": 125, "H103–N102–H101": 93, "N102–H103–N70": 175, "Si71–N70–H103": 96}, "stiff_vibrations_per_cm": [1650, 1660, 2903, 3439, 3554, 3559], "bonded_neighbours_Å": {"N70": "H103 1.05, Si69 1.77, Si60 1.84, Si71 2.01", "Si71": "F100 1.59, F96 1.62, F98 1.62, F95 1.62, N70 2.01", "F100": "Si71 1.59", "H101": "N102 1.02", "N102": "H104 1.02, H101 1.02, H105 1.02", "H103": "N70 1.05"}, "bader_charges_e": {"N70": -2.05, "Si71": 3.27, "F100": -0.84, "H101": 0.47, "N102": -1.29, "H103": 0.51}, "gap_eV": {"r²SCAN+rVV10": 4.25, "HSE06-D3(BJ)": 5.08}, "dipole_e_Å": -0.61}, {"state": "intermediate 4", "is": "a minimum", "energy_eV": -1.16, "lengths_Å": {"Si71–F100": 1.56, "N102–H101": 1.01, "N70–H103": 1.02, "F100–H101": 3.08, "N102–H103": 2.33, "Si71–N70": 3.3}}, {"state": "the path's end", "is": "a minimum", "energy_eV": -1.14, "lengths_Å": {"Si71–F100": 1.56, "N102–H101": 1.02, "N70–H103": 1.02, "F100–H101": 2.57, "N102–H103": 2.29, "Si71–N70": 3.33}, "stiff_vibrations_per_cm": [1655, 1656, 3378, 3441, 3558, 3560], "bonded_neighbours_Å": {"N70": "H103 1.02, Si69 1.72, Si60 1.76", "Si71": "F95 1.56, F96 1.56, F100 1.56, F98 1.56", "F100": "Si71 1.56", "H101": "N102 1.02", "N102": "H101 1.02, H104 1.02, H105 1.02", "H103": "N70 1.02"}, "bader_charges_e": {"N70": -2.01, "Si71": 3.3, "F100": -0.83, "H101": 0.42, "N102": -1.25, "H103": 0.48}, "gap_eV": {"r²SCAN+rVV10": 4.07, "HSE06-D3(BJ)": 4.77}, "dipole_e_Å": 0.08}, {"state": "the surface after the step", "is": "a minimum", "lengths_Å": {"N70–H103": 1.01}, "stiff_vibrations_per_cm": [3562], "bonded_neighbours_Å": {"N70": "H103 1.01, Si69 1.71, Si60 1.74", "H103": "N70 1.01"}, "bader_charges_e": {"N70": -2.0, "H103": 0.47}, "gap_eV": {"r²SCAN+rVV10": 4.21, "HSE06-D3(BJ)": 5.07}, "band_edges_from_the_vacuum_eV": {"r²SCAN+rVV10": {"highest_filled": -5.73, "lowest_empty": -1.52}, "HSE06-D3(BJ)": {"highest_filled": -6.41, "lowest_empty": -1.34}}, "dipole_e_Å": -0.28}, {"state": "the first leaving gas", "is": "a molecule of NH₃", "lengths_Å": {"N102–H101": 1.01}, "stiff_vibrations_per_cm": [1661, 1662, 3443, 3564, 3565], "bonded_neighbours_Å": {"H101": "N102 1.01", "N102": "H105 1.01, H104 1.01, H101 1.01"}, "bader_charges_e": {"H101": 0.39, "N102": -1.2}, "homo_lumo_gap_eV": {"r²SCAN+rVV10": 6.21, "HSE06-D3(BJ)": 6.76}}, {"state": "the second leaving gas", "is": "a molecule of SiF₄", "lengths_Å": {"Si71–F100": 1.56}, "bonded_neighbours_Å": {"Si71": "F98 1.56, F96 1.56, F95 1.56, F100 1.56", "F100": "Si71 1.56"}, "bader_charges_e": {"Si71": 3.3, "F100": -0.82}, "homo_lumo_gap_eV": {"r²SCAN+rVV10": 10.5, "HSE06-D3(BJ)": 11.51}}]}, "structures": {"about": "Positions in Å of the reacting groups and the atoms that hold them, with the vacuum along +z. The minima and saddles are r²SCAN+rVV10's. The slab is periodic in its plane, so two bonded atoms may be printed a cell apart.", "the path's start": "Si60 4.48 10.62 12.24; Si69 2.21 9.29 12.98; N70 3.28 10.52 13.53; Si71 3.62 10.94 15.12; F95 2.62 10.37 16.19; F96 3.50 12.52 15.26; F98 5.12 10.64 15.52; F100 3.77 8.18 15.04; H101 3.98 7.16 14.93; N102 4.25 5.78 14.71; H103 3.42 5.33 14.34; H104 5.00 5.70 14.03; H105 4.54 5.28 15.55", "saddle 1": "Si60 4.46 10.64 12.24; Si69 2.21 9.30 12.99; N70 3.27 10.55 13.51; Si71 3.72 10.72 15.15; F95 2.67 10.44 16.29; F96 3.83 12.33 15.27; F98 5.23 10.35 15.47; F100 3.57 8.50 15.03; H101 3.81 7.25 14.86; N102 3.97 6.13 14.65; H103 3.08 5.71 14.34; H104 4.66 6.02 13.91; H105 4.30 5.63 15.48", "saddle 2": "Si60 4.51 10.61 12.25; Si69 2.19 9.29 12.92; N70 3.41 10.30 13.65; Si71 3.13 11.38 15.09; F95 1.57 11.68 14.58; F96 3.36 12.98 15.24; F98 4.75 11.15 15.45; F100 2.65 10.52 16.36; H101 3.87 8.69 16.11; N102 4.35 8.43 15.25; H103 3.97 9.37 14.36; H104 5.35 8.44 15.44; H105 4.09 7.48 14.99", "saddle 3": "Si60 4.51 10.62 12.23; Si69 2.20 9.25 12.96; N70 3.38 10.36 13.66; Si71 2.82 11.66 15.09; F95 1.34 11.55 14.43; F96 2.40 13.01 15.86; F98 4.33 12.22 14.88; F100 2.87 10.57 16.24; H101 4.44 9.02 16.34; N102 4.93 8.64 15.54; H103 3.97 9.76 14.29; H104 5.92 8.68 15.75; H105 4.70 7.65 15.48", "the path's end": "Si60 4.48 10.62 12.25; Si69 2.21 9.30 12.94; N70 3.29 10.49 13.54; Si71 1.72 11.81 16.17; F95 0.56 11.69 15.13; F96 1.12 12.35 17.51; F98 2.80 12.81 15.66; F100 2.38 10.42 16.47; H101 4.64 9.21 16.54; N102 5.25 9.09 15.74; H103 3.75 10.21 14.42; H104 6.16 9.48 16.00; H105 5.40 8.09 15.63"}, "run_times": ["search for the lowest product with the learned potential PET-MAD and D3(BJ), 4 runs (97 to 105 atoms): 284 to 396 s each on 16 vCPUs (AMD EPYC, Intel Xeon).", "r²SCAN+rVV10 relaxation in VASP, with the learned potential PET-MAD choosing the steps, 2 runs (95 to 97 atoms): 328 to 342 s each on 16 vCPUs (AMD EPYC).", "r²SCAN+rVV10 single point in VASP, after a rough start in RPBE, 24 runs (95 to 105 atoms): 145 to 576 s each on 32 vCPUs (AMD EPYC, Intel Xeon).", "r²SCAN+rVV10 relaxation of a molecule in VASP, with the learned potential PET-MAD choosing the steps, 6 runs (2 to 5 atoms): 81 to 136 s each on 8 vCPUs (AMD EPYC, Intel Xeon).", "r²SCAN+rVV10 single point of a molecule in VASP, after a rough start in RPBE, 6 runs (2 to 5 atoms): 82 to 130 s each on 8 vCPUs (AMD EPYC).", "r²SCAN+rVV10 relaxation in VASP, with the learned potential PET-MAD choosing the steps, 13 runs (96 to 105 atoms): 187 to 889 s each on 32 vCPUs (AMD EPYC, Intel Xeon).", "relaxations with the learned potential PET-MAD and D3(BJ) (99 atoms): 523 s on 8 vCPUs (AMD EPYC).", "search for the step's paths with the learned potential PET-MAD and D3(BJ) (105 atoms): 12,523 s on 16 vCPUs (AMD EPYC).", "starts for a second search with the learned potential PET-MAD and D3(BJ) (105 atoms): 232 s on 8 vCPUs (Intel Xeon).", "searches for saddles and their ends with a learned potential, and not DFT (105 atoms): 205 s on one shared H100.", "single points on a second search's paths with the learned potential PET-MAD and D3(BJ) (105 atoms): 217 s on 4 vCPUs (Intel Xeon).", "r²SCAN+rVV10 search for saddles and their ends in VASP, with the learned potential PET-MAD choosing the steps (105 atoms): 9,597 s on 32 vCPUs (AMD EPYC).", "first guesses at the step's saddles with the learned potential PET-MAD and D3(BJ) (101 atoms): 442 s on 16 vCPUs (AMD EPYC).", "relaxations with a learned potential, and not DFT (96 atoms): 17 s on one shared H100.", "checks of the proposed structures with the learned potential PET-MAD and D3(BJ) (101 atoms): 64 s on 8 vCPUs (AMD EPYC).", "rev-vdW-DF2 single point of a molecule in VASP, after a rough start in RPBE, 4 runs (2 to 5 atoms): 27 to 34 s each on 8 vCPUs (AMD EPYC).", "RPBE single point of a molecule in VASP, after a rough start in RPBE, 4 runs (2 to 5 atoms): 15 to 21 s each on 8 vCPUs (AMD EPYC).", "HSE06-D3(BJ) single point of a molecule in VASP, after a rough start in RPBE, 4 runs (2 to 5 atoms): 26 to 30 s each on 8 vCPUs (AMD EPYC).", "rev-vdW-DF2 single point in VASP, after a rough start in RPBE, 7 runs (96 to 105 atoms): 122 to 192 s each on 16 vCPUs (AMD EPYC, Intel Xeon).", "RPBE single point in VASP, after a rough start in RPBE, 7 runs (96 to 105 atoms): 106 to 163 s each on 16 vCPUs (AMD EPYC, Intel Xeon).", "HSE06-D3(BJ) single point in VASP, after a rough start in RPBE, 7 runs (96 to 105 atoms): 165 to 416 s each on 32 vCPUs (AMD EPYC, Intel Xeon).", "r²SCAN+rVV10 force constants by finite differences in VASP, 7 runs (96 to 105 atoms): 1,430 to 5,220 s each on 32 vCPUs (AMD EPYC, Intel Xeon).", "r²SCAN+rVV10 force constants by finite differences in VASP, 4 runs (2 to 5 atoms): 263 to 644 s each on 8 vCPUs (AMD EPYC).", "search for adsorbed complexes with the learned potential PET-MAD and D3(BJ), 2 runs (105 atoms): 608 to 945 s each on 16 vCPUs (AMD EPYC, Intel Xeon)."]}